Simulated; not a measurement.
{"material": "amorphous As₃₈Ge₁₃Se₄₉", "nominal_atomic_percent": {"As": 38.0, "Ge": 13.0, "Se": 49.0}, "how_its_cells_were_made": "A learned potential (a NEP) cooled 6 melts of about 100 atoms (starting temperature 1200 K) at 0.7 K/ps, under 0.3 GPa, and another, PET-MAD, annealed them. VASP, in r²SCAN+rVV10 without spin, then relaxed each glass's atoms and volume at 0 K. The melts were cooled under a load, which was chosen to bring six trial glasses near their measured densities. So fast a quench leaves more disorder than a real glass has, and the composition may really crystallise or unmix.", "cell": "Number 5 of 6. One cell's values scatter about the glass's.", "atoms_in_the_cell": {"As": 38, "Ge": 13, "Se": 49}, "structure": {"method": "A learned potential's quench, last relaxed in r²SCAN+rVV10 by our DFT code.", "cubic_cell_side_angstrom": 14.139, "positions_angstrom": {"As": [[13.25, 2.19, 8.32], [3.95, 12.14, 11.53], [11.12, 4.67, 10.16], [10.31, 7.08, 0.55], [1.52, 11.88, 2.21], [4.59, 6.54, 6.29], [11.8, 1.79, 2.65], [10.08, 13.65, 14.11], [9.86, 1.97, 13.99], [7.09, 5.63, 8.9], [6.14, 13.43, 5.12], [12.58, 3.45, 11.78], [10.98, 14.07, 6.17], [5.75, 8.83, 11.52], [1.01, 0.14, 2.09], [1.55, 0.54, 10.86], [9.22, 10.3, 9.67], [11.76, 13.57, 1.81], [9.53, 1.95, 3.62], [3.12, 11.84, 4.09], [9.91, 7.67, 2.99], [13.91, 11.56, 3.91], [11.2, 10.45, 4.97], [5.49, 13.1, 13.25], [13.48, 4.29, 9.61], [12.45, 3.23, 6.2], [13.92, 7.97, 7.48], [0.59, 4.25, 6.09], [0.94, 4.02, 2.16], [1.94, 2.2, 13.61], [2.55, 7.15, 11.74], [3.23, 3.65, 1.03], [6.3, 12.28, 8.52], [0.36, 13.51, 5.38], [12.71, 1.13, 4.86], [4.0, 10.05, 12.83], [8.04, 1.79, 1.58], [3.0, 0.34, 0.69]], "Ge": [[4.7, 0.09, 8.26], [6.48, 5.11, 13.1], [7.48, 4.56, 4.87], [6.79, 6.36, 1.83], [6.02, 3.59, 7.92], [4.88, 6.82, 8.76], [7.58, 10.5, 11.54], [0.06, 6.77, 0.47], [10.67, 9.91, 11.64], [9.96, 1.35, 10.52], [13.65, 9.25, 12.11], [1.02, 9.66, 5.0], [10.52, 8.08, 7.48]], "Se": [[4.93, 9.13, 9.27], [1.4, 2.45, 7.49], [5.18, 12.56, 3.09], [2.42, 13.72, 8.83], [10.96, 9.77, 2.59], [3.32, 1.96, 11.65], [7.59, 8.38, 2.67], [12.18, 5.63, 1.16], [8.32, 1.96, 12.12], [3.08, 9.42, 3.79], [0.76, 5.7, 12.55], [1.69, 3.14, 4.24], [4.26, 0.57, 5.98], [5.76, 4.71, 3.2], [1.53, 6.38, 2.26], [4.12, 4.22, 6.55], [9.27, 9.34, 5.86], [13.62, 7.85, 5.07], [9.03, 9.99, 13.38], [4.1, 1.78, 2.31], [1.52, 9.74, 7.3], [1.78, 12.76, 12.37], [5.81, 11.39, 6.35], [10.06, 12.56, 4.51], [9.87, 13.33, 9.46], [9.66, 4.37, 3.91], [12.11, 1.1, 11.5], [5.73, 3.06, 13.59], [5.25, 6.84, 0.1], [13.56, 14.1, 0.29], [3.02, 5.71, 9.84], [8.13, 13.52, 1.41], [12.58, 11.34, 11.89], [7.3, 12.87, 11.65], [7.46, 2.66, 6.26], [0.15, 9.11, 0.26], [11.84, 7.8, 11.62], [12.91, 12.96, 7.12], [8.22, 13.58, 7.79], [7.76, 5.61, 11.25], [8.98, 7.96, 9.31], [11.39, 6.09, 6.75], [5.58, 10.98, 0.28], [7.07, 6.58, 6.12], [8.59, 5.23, 0.6], [10.06, 2.96, 8.8], [5.68, 1.89, 9.51], [12.24, 9.58, 8.14], [1.35, 8.98, 10.63]]}}, "density": {"method": "The volume that VASP's r²SCAN+rVV10 gave after the learned potential's quench.", "known_error": "It was about 4% under the measured density in 32 chalcogenide glasses and films.", "g_per_cm3": 4.5}, "thermal_conductivity": {"method": "Calculated by the harmonic theory of Allen and Feldman, in r²SCAN+rVV10 without spin, by our plane-wave PAW DFT code. That relaxed the cell's atoms again at its volume, to 0.003 eV/Å, and found its force constants by perturbation theory, at 300 eV and Γ. They were interpolated to 4×4×4 wavevectors, with the long-ranged forces of the Born charges. A mode's diffusivity sums its couplings to the others by the heat flux, and we gave that sum's delta function a Gaussian's standard deviation of 0.41 meV, which is four spacings of the lower half of the modes. The modes have Bose–Einstein statistics, and the structure is frozen at every temperature. Anharmonicity, the long free paths of sound waves, any electrons' heat and a film's interfaces are left out.", "known_error": "It usually reads low, and it failed its check on changes. For about 35 chalcogenide glasses and films at room temperature, it gave a median of about 0.75 of the measured value, and 0.6 to 1.15 for eight in ten. Most bulk selenides read about 0.7, as did Ge₂Sb₂Te₅, the best-measured film, while one laboratory's films and two Te-rich glasses mostly read high. It followed the changes among bulk Ge–Ga–Se glasses, but among like tellurides it did worse than assuming none. Other temperatures are unchecked, and many such glasses soften or crystallise below 600 K.", "at_300_k_w_per_m_k": 0.163, "along_x_y_and_z_at_300_k_w_per_m_k": [0.159, 0.132, 0.199], "by_temperature_w_per_m_k": {"100 K": 0.146, "150 K": 0.156, "200 K": 0.16, "250 K": 0.162, "300 K": 0.163, "400 K": 0.165, "500 K": 0.165, "600 K": 0.166}}, "dielectric_response": {"method": "Perturbation theory in r²SCAN+rVV10 by our DFT code, on one shifted k-point, with the ions' part from the harmonic modes at Γ. One soft mode can dominate that part in a cell.", "known_error": "These weren't checked against measurements, and defect levels in a quenched cell's gap can inflate them. In 99 chalcogenide cells the electronic constant was a median 6% above that of a method in VASP, and the static one 9%. In this cell, the program warned that the k-points may be too few for this response.", "electronic_dielectric_constant": 8.77, "static_dielectric_constant": 12.0, "mean_born_charges_e": {"As": 0.82, "Ge": 2.35, "Se": -1.26}}, "run_times": ["r²SCAN+rVV10 relaxation, perturbation theory with a field and Allen–Feldman sums in our DFT code (100 atoms): 1,022 s on 16 vCPUs (AMD EPYC)."]}